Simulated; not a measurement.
{"formula": "Ti2FeIr9", "space_group": "P4/mmm", "property": "Mössbauer parameters", "of": {"nucleus": "193Ir"}, "method": {"name": "r²SCAN", "program": "dft", "known_error": "These runs use the DFT code's usual PAW data, as the ground state did."}, "notes": ["The hyperfine field rests on the calculated magnetic order, leaves out its orbital and dipolar parts, which can be as large, and isn't given as a value. It has hardly been tested at this nucleus, and may be several times off.", "Spin–orbit coupling is left out, which can move the gradients at and beside Ir. In our tests it moved some heavy elements' by next to nothing, and Bi's in Bi₂Se₃ by over half.", "The gradients are those of the magnetic state, whose order, uneven filling of the orbitals or slight distortion can give a site a gradient or an asymmetry that the structure's symmetry forbids.", "The remaining notes are on the crystal's structure and ground state.", "r²SCAN puts the magnetic metals Cr, Fe and Co too low in energy beside many of their compounds, so one that has been made can seem unstable, most of all where that element is among its competing phases.", "r²SCAN can give a metal moments that are too large, or that the real one lacks, and can choose the wrong order."], "caution": "Some of these results are doubtful; see the notes after them.", "values": {"sites": {"Ir1": {"isomer_shift_mm_per_s": 0.39, "quadrupole_splitting_mm_per_s": -0.29, "contact_hyperfine_field_T": null}, "Ir2": {"isomer_shift_mm_per_s": 0.75, "quadrupole_splitting_mm_per_s": -0.58, "Vzz_1e21_V_per_m2": -3.61, "asymmetry": 0.47, "Vzz_axis": "at right angles to c", "contact_hyperfine_field_T": null}, "Ir3": {"isomer_shift_mm_per_s": 0.74, "quadrupole_splitting_mm_per_s": -0.97, "Vzz_1e21_V_per_m2": -6.26, "asymmetry": 0, "Vzz_axis": "along c", "contact_hyperfine_field_T": null}, "Ir4": {"isomer_shift_mm_per_s": 0.54, "quadrupole_splitting_mm_per_s": -0.74, "Vzz_1e21_V_per_m2": -4.76, "asymmetry": 0.21, "Vzz_axis": "at right angles to c", "contact_hyperfine_field_T": null}}, "mean_isomer_shift_mm_per_s": 0.62}, "structure": {"cell": {"a": 3.837, "c": 11.509}, "sites": [["Ti", "2g", 0, 0, 0.3321], ["Fe", "1a", 0, 0, 0], ["Ir", "1c", 0.5, 0.5, 0], ["Ir", "2e", 0, 0.5, 0.5], ["Ir", "2h", 0.5, 0.5, 0.3327], ["Ir", "4i", 0, 0.5, 0.1645]], "relaxed_in": "r²SCAN", "starting_structure": "a calculated one from the Alexandria database"}, "ground_state": {"method": "r²SCAN", "program": "dft", "energy_above_hull_meV_per_atom": 11, "magnetic_order": "ferromagnetic"}, "notes_on_the_results": {"notes": ["The parameters are for atoms at rest. Velocities are for the γ ray of 73 keV. The splitting has the sign of eQVzz, for the ground level's tabulated quadrupole moment Q of +751 mb (Stone, IAEA, INDC(NDS)-0833, 2021). A site's number counts its element's sites in the structure's order.", "At Ir1, a coarser mesh of k-points changes the quadrupole splitting by 0.08 mm/s.", "So its gradient, in 10²¹ V/m², isn't given as a value: Vzz = −1.87 along c and η = 0.", "At Ir1 the calculation gives a contact hyperfine field of −44.0 T, counted as positive along the crystal's net spin moment.", "At Ir2, a coarser mesh of k-points changes the quadrupole splitting by 0.06 mm/s.", "At Ir2 the calculation gives a contact hyperfine field of −5.7 T, counted as positive along the crystal's net spin moment.", "At Ir3 the calculation gives a contact hyperfine field of −9.6 T, counted as positive along the crystal's net spin moment.", "At Ir4 the calculation gives a contact hyperfine field of −21.4 T, counted as positive along the crystal's net spin moment.", "By Löwdin's projections in the DFT code, Ir2's d orbitals hold 7.91 electrons, and dxy + dx²−y² − (dxz + dyz)/2 − dz² is +0.09, with z along the axis of Vzz; Ir3's d orbitals hold 7.91 electrons, and dxy + dx²−y² − (dxz + dyz)/2 − dz² is +0.08, with z along the axis of Vzz; Ir4's d orbitals hold 7.94 electrons, and dxy + dx²−y² − (dxz + dyz)/2 − dz² is +0.08, with z along the axis of Vzz. These counts move charge from anions to cations, so they compare only between sites with like neighbours, and to about 0.03 electron. A positive imbalance makes Vzz more positive, but uneven p orbitals, which aren't counted, often outweigh it.", "The isomer shift is against Ir metal, from the density at the nucleus by a straight line that is fitted to the measured shifts of 7 sites. So few sites make the known error itself unsure, and five of them are complex ions, which we calculated in salts of our own choice."]}, "run_times": {"this_property": ["r²SCAN single point with electric field gradients (12 atoms, 1,152 k-points, spin-polarised): 1.7 min on 16 vCPUs (Intel Xeon).", "r²SCAN single point with electric field gradients on a coarser k-mesh as a check (12 atoms, 486 k-points, spin-polarised): 98 s on 4 vCPUs (Intel Xeon).", "r²SCAN single point (12 atoms, 648 k-points, spin-polarised): 36 s on 16 vCPUs (AMD EPYC).", "Together these used 44 vCPU-minutes."]}}